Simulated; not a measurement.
{"formula": "Cs2Zr(IO3)6", "space_group": "R-3", "property": "band gap", "method": {"name": "HSE06, without phonons or spin–orbit coupling, but for the values that name the coupling", "program": "dft"}, "notes": ["HSE06's band edges were sought on its k-mesh, at points where the ground state's bands lie at or near their edges, and where its own levels pointed to a narrower gap. So a place that symmetry doesn't fix is usually taken from those bands, and is only rough.", "The change that spin–orbit coupling makes to the gap is from HSE06 made self-consistent with it.", "Coordinates of k are in the reciprocal axes of the conventional cell."], "values": {"band_gap_eV": 4.76, "gap_type": "indirect", "valence_top_at": "Γ", "conduction_bottom_at": "zone-boundary point k = (0, 1, 0.5)", "least_direct_gap_eV": 4.97, "least_direct_gap_at": "near k = (0.17, −0.05, 0.04)", "band_gap_with_spin_orbit_eV": 4.71, "least_direct_gap_with_spin_orbit_eV": 4.85}, "structure": {"cell": {"a": 11.858, "c": 11.83}, "sites": [["Cs", "6c", 0, 0, 0.3377], ["Zr", "3a", 0, 0, 0], ["I", "18f", 0.0187, 0.398, 0.7788], ["O", "18f", 0.0371, 0.1537, 0.1076], ["O", "18f", 0.0362, 0.5793, 0.3574], ["O", "18f", 0.0601, 0.5416, 0.1297]], "relaxed_in": "r²SCAN", "starting_structure": "a measured one from the Crystallography Open Database"}, "ground_state": {"method": "r²SCAN", "program": "dft", "energy_above_hull_meV_per_atom": 0, "band_gap_eV": 3.87, "band_gap_with_spin_orbit_eV": 3.82, "magnetic_order": "none"}, "notes_on_the_results": {"on_the_method": {"known_error": "In our tests on crystals other than halides to which it gave 4 to 6 eV, HSE06 missed 14 measured band gaps by 0.4 eV on average, nearly always too narrow, and 28 edges of absorption by as much, either way."}}, "run_times": {"this_property": ["HSE06 single point with band energies, 2 runs (27 atoms, 3×3×3 k-mesh): 50 s (bands at 3 k-points) and 61 s (bands at 6 k-points) on 16 vCPUs (AMD EPYC).", "HSE06+SOC single point with band energies (27 atoms, 3×3×3 k-mesh, bands at 3 k-points): 4.3 min on 32 vCPUs (AMD EPYC).", "Together these used 2.8 vCPU-hours."]}}